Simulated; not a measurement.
{"conductor": "Ru (hcp)", "boundary": "Σ7 (21-30)[0001] symmetric tilt boundary", "disorientation_deg": 21.8, "guest": "H", "series": ["The resistance that guests add to the Σ7 (21-30)[0001] symmetric tilt boundary of Ru (hcp)", "The resistance that H adds to conductors' grain boundaries"], "method": "Landauer transmission at zero bias between two semi-infinite perfect crystals, from plane-wave PAW DFT in our DFT code, in r²SCAN, PBEsol and LAK (the meta-GGA of Lebeda, Aschebrock and Kümmel), all on one structure. The junction's potential comes from a slab of 110 atoms, with about 15 Å or more of each crystal, k-points that span 38 Å or more, a Gaussian smearing of 0.1 eV and no search for lower electronic states. The program then solved that slab again with Fermi–Dirac occupations at 300 K, on k-points that it chose for an error of 1% in the resistance (408 inequivalent ones in r²SCAN, where the table of runs counts the first run's). Each crystal's potential comes from a bulk run of its own. The plane waves fade out smoothly around 510 eV in r²SCAN, 480 eV in PBEsol and 570 eV in LAK. The conductance per area, G, is averaged over the electrons' energies at 300 K, with the atoms at rest, and is summed over 939 inequivalent k-points in r²SCAN, which the program refined. With G₁ and G₂ the perfect crystals' ballistic conductances, the specific resistance is 1/G − (1/G₁ + 1/G₂)/2, a formula that takes the arriving electrons' directions to be randomised. 1 fΩ m² is 10⁻¹⁵ Ω m². Those sizes and methods are of the cell with 3.28 guests per nm². The clean boundary has the same cutoffs, in its own repeat.", "structure_found_by": "The clean boundary is flat, ordered and at 0 K. 1,330 trials on interatomic potentials, ranked by the learned potential PET-MAD, proposed its forms. r²SCAN relaxed the best in a periodic bicrystal, whose boundaries are about 12 Å apart, and this is the lowest that ended soundly, or the simplest that ties with it. It was then set between two perfect crystals at r²SCAN's lattice, which were held at the offset of that bicrystal's grains, and r²SCAN relaxed the 18 Å between them again, in a slab with about 7 Å or more of each. At 1.64 guests per nm², a learned potential proposed the guest's sites, r²SCAN relaxed 9 of them, and the lowest sound one was taken. Each denser cell starts from that site in a smaller repeat, with no new search, so it needn't be the lowest form at its coverage, and whether it would form wasn't calculated. Every cell was relaxed as a bicrystal with guests at one of its two boundaries, whose grains could part and slide, and then between perfect crystals as the clean one was. The guests are an ordered array, and not a random one. The dilute guest had no moment over 0.1 μB, so no cell has spin.", "tests": "On 15 ordered grain boundaries in 11 conductors, 25 Å of each crystal in the slab changed the resistance by at most 0.5%. Relaxing a region about 10 Å thicker around each of those boundaries changed its resistance by at most 2%. As a second code, SIESTA with TBtrans repeated 200 of our smaller ordered boundaries in PBEsol, on the same structures and by the same formula. Of those, 95 had a guest, and 183 were drawn at random. It gave no result on 2 more. Our DFT code's whole resistance differed from SIESTA's by a median 1.3%, and by at most 20%. In seven null tests, in which the guest was the host's own atom in a shaken supercell, the resistance came within 1.5% of the clean boundary's, and our margin for a real change is twice that. Without the refined run, what the guests add in the main method moved by a median 0.2% of the clean boundary's resistance, and by at most 3%, in 51 cells of 19 cases. A null test at copper's coherent twin was then 3.6% off, so without that run the margin is 7% at a boundary that reflects under a tenth.", "lab_check": "We found no usable measurement of what a known amount of an impurity adds to a boundary's resistance. On elemental metals' clean boundaries this method missed its lab check, as in earlier studies, since real polycrystals resisted up to several times as much.", "the_dilute_site": {"about": "In r²SCAN, PBEsol and RPBE, on r²SCAN's structures, scaled to each method's lattice, at a fixed length and at 0 K. A negative energy favours the boundary over the guest's lowest site in the bulk. In 20 tests, twice the area moved such an energy by about 0.04 eV on average (3 to 6% of the mean size), and by 0.2 eV at most. The lab check above isn't of these energies.", "sort": "an added atom", "distance_from_the_boundary's_plane_A": 0.57, "segregation_energy_eV": {"r²SCAN": -0.31, "PBEsol": -0.31, "RPBE": -0.27}}, "by_coverage": [{"guests_per_nm2": 1.64, "guests'_spacing_along_their_rows_and_between_those_A": [8.3, 7.3], "doubts": ["Some of these results are doubtful; see the notes after them."], "results": {"r²SCAN": {"specific_resistance_fOhm_m2": 0.575, "conductance_per_fOhm_m2": 0.7958, "perfect_crystal's_ballistic_conductance_per_fOhm_m2": 1.47, "percent_of_channels_reflected": 45.7, "program's_estimate_of_the_k_sum's_error_in_the_conductance_percent": 0.8}, "PBEsol": {"specific_resistance_fOhm_m2": 0.579, "conductance_per_fOhm_m2": 0.7908, "perfect_crystal's_ballistic_conductance_per_fOhm_m2": 1.46, "percent_of_channels_reflected": 45.8, "program's_estimate_of_the_k_sum's_error_in_the_conductance_percent": 0.8}, "LAK": {"specific_resistance_fOhm_m2": 0.578, "conductance_per_fOhm_m2": 0.7944, "perfect_crystal's_ballistic_conductance_per_fOhm_m2": 1.47, "percent_of_channels_reflected": 45.9, "program's_estimate_of_the_k_sum's_error_in_the_conductance_percent": 0.8}}, "clean_boundary's_specific_resistance_fOhm_m2": {"r²SCAN": 0.576, "PBEsol": 0.58, "LAK": 0.579}, "added_resistance_fOhm_m2": {"r²SCAN": -0.002, "PBEsol": -0.001, "LAK": -0.001}, "added_as_percent_of_the_clean": {"r²SCAN": 0, "PBEsol": 0, "LAK": 0}, "agreement": "The change is within our margin of 3% in every method.", "in_r²SCAN": {"guest's_neighbours_within_1.25_times_its_shortest_bonds_A": {"Ru": [1.89, 1.94, 1.96, 2.02, 2.21, 2.33]}, "widening_over_the_clean_boundary_A": 0.03, "grains'_slide_from_the_start_A": 0.0, "largest_change_in_a_distance_under_3.5_A_from_the_start_A": 0.01, "guest's_Bader_charge_e": -0.22}, "notes_on_the_results": {"doubts": ["In LAK this cell or the clean one lacks the second, refined self-consistent run, so their difference is less sure."]}}, {"guests_per_nm2": 3.28, "guests'_spacing_along_their_rows_and_between_those_A": [4.3, 7.2], "results": {"r²SCAN": {"specific_resistance_fOhm_m2": 0.591, "conductance_per_fOhm_m2": 0.7853, "perfect_crystal's_ballistic_conductance_per_fOhm_m2": 1.46, "percent_of_channels_reflected": 46.4, "program's_estimate_of_the_k_sum's_error_in_the_conductance_percent": 0.8}, "PBEsol": {"specific_resistance_fOhm_m2": 0.594, "conductance_per_fOhm_m2": 0.781, "perfect_crystal's_ballistic_conductance_per_fOhm_m2": 1.46, "percent_of_channels_reflected": 46.4, "program's_estimate_of_the_k_sum's_error_in_the_conductance_percent": 0.8}, "LAK": {"specific_resistance_fOhm_m2": 0.595, "conductance_per_fOhm_m2": 0.783, "perfect_crystal's_ballistic_conductance_per_fOhm_m2": 1.47, "percent_of_channels_reflected": 46.6, "program's_estimate_of_the_k_sum's_error_in_the_conductance_percent": 0.8}}, "clean_boundary's_specific_resistance_fOhm_m2": {"r²SCAN": 0.576, "PBEsol": 0.58, "LAK": 0.579}, "added_resistance_fOhm_m2": {"r²SCAN": 0.014, "PBEsol": 0.014, "LAK": 0.015}, "added_as_percent_of_the_clean": {"r²SCAN": 2, "PBEsol": 2, "LAK": 3}, "agreement": "The change is within our margin of 3% in every method.", "in_r²SCAN": {"guest's_neighbours_within_1.25_times_its_shortest_bonds_A": {"Ru": [1.89, 1.93, 1.96, 2.01, 2.27, 2.37]}, "widening_over_the_clean_boundary_A": 0.06, "grains'_slide_from_the_start_A": 0.02, "largest_change_in_a_distance_under_3.5_A_from_the_start_A": 0.07, "guest's_Bader_charge_e": -0.22}}], "the_boundary": {"about": "In r²SCAN, for the clean boundary in the periodic bicrystal. A bond joins atoms within 3.24 Å. An atom is disturbed if its neighbours lie, as a root mean square, over a tenth of the shortest bond from their places in either grain.", "lattice_constants_A": [2.704, 2.704, 4.262], "energy_J_m2": 1.841, "excess_volume_A3_per_A2": 0.29, "repeat's_area_A2": 30.5, "the_boundary's_plane_is": "no mirror or glide plane", "disturbed_atoms_per_nm2": 32.8, "net_bonds_missing_per_nm2": 9.8, "shortest_distances_A": {"bicrystal": {"Ru–Ru": 2.38}, "bulk": {"Ru–Ru": 2.64}}}, "structure_at_3.28_guests_per_nm2": {"guest's_place_among_the_atoms_between_counted_from_0": 20, "repeat_in_the_plane_A": [[4.2623, 0.0, 0.0], [0.0, 7.1544, 0.0]], "lower_crystal": {"fills_the_heights_below_A": 3.179, "vectors_A": [[4.2623, 0.0, 0.0], [0.0, 7.1544, 0.0], [0.0, -2.5551, 0.8851]], "atoms_A": [["Ru", 1.066, 1.734, 5.686], ["Ru", 3.197, 3.267, 5.982]]}, "atoms_between_A": [["Ru", 3.197, 3.774, 3.328], ["Ru", 1.066, 6.841, 3.912], ["Ru", 3.197, 1.221, 4.213], ["Ru", 1.066, 4.285, 4.803], ["Ru", 3.197, 5.826, 5.085], ["Ru", 1.066, 1.724, 5.702], ["Ru", 3.197, 3.257, 5.986], ["Ru", 1.066, 6.34, 6.548], ["Ru", 3.197, 0.714, 6.907], ["Ru", 1.066, 3.773, 7.454], ["Ru", 3.198, 5.312, 7.697], ["Ru", 1.066, 1.236, 8.381], ["Ru", 3.199, 2.762, 8.688], ["Ru", 1.065, 5.827, 9.129], ["Ru", 3.196, 0.192, 9.532], ["Ru", 1.069, 3.265, 10.159], ["Ru", 3.198, 4.808, 10.291], ["Ru", 1.062, 0.681, 11.136], ["Ru", 3.178, 2.201, 11.388], ["Ru", 1.073, 5.476, 11.67], ["H", 0.245, 1.102, 12.868], ["Ru", 3.204, 4.425, 12.837], ["Ru", 1.07, 2.846, 12.863], ["Ru", 3.192, 6.965, 13.303], ["Ru", 1.048, 5.428, 14.056], ["Ru", 3.18, 2.348, 14.385], ["Ru", 1.072, 0.835, 14.683], ["Ru", 3.189, 4.906, 15.411], ["Ru", 1.063, 3.357, 15.601], ["Ru", 3.189, 0.298, 16.159], ["Ru", 1.061, 5.939, 16.572], ["Ru", 3.194, 2.85, 17.072], ["Ru", 1.057, 1.309, 17.36], ["Ru", 3.192, 5.412, 18.013], ["Ru", 1.061, 3.871, 18.277], ["Ru", 3.19, 0.806, 18.849], ["Ru", 1.059, 6.431, 19.18], ["Ru", 3.19, 3.355, 19.742], ["Ru", 1.06, 1.824, 20.038], ["Ru", 3.191, 5.917, 20.646], ["Ru", 1.06, 4.379, 20.927], ["Ru", 3.19, 1.315, 21.522]], "upper_crystal": {"fills_the_heights_above_A": 21.669, "vectors_A": [[-4.2623, 0.0, 0.0], [0.0, -7.1544, 0.0], [0.0, 2.5551, 0.8851]], "atoms_A": [["Ru", 3.19, 5.406, 17.981], ["Ru", 1.059, 3.873, 18.276]]}}, "run_times": ["r²SCAN relaxation between two leads, in our DFT code, 2 runs (73 to 74 atoms): 12 s each on one H200.", "r²SCAN relaxation of a bicrystal and its third vector, in our DFT code, 2 runs (108 to 109 atoms): 15 to 17 s each on one H200.", "r²SCAN relaxation between two leads, in our DFT code (147 atoms): 26 s on one H100.", "r²SCAN transmission in our DFT code, 3 runs (109 to 219 atoms): 311 to 4,569 s each on one H200.", "PBEsol transmission in our DFT code, 3 runs (109 to 219 atoms): 265 to 3,679 s each on one H200.", "transmission in our DFT code, with no result as it passed its time limit: 7,204 s on one H200.", "LAK transmission in our DFT code, in which at least one calculation stopped for want of memory (219 atoms): 828 s on 32 vCPUs (AMD EPYC).", "LAK transmission in our DFT code, 2 runs (110 to 219 atoms): 343 to 1,855 s each on one H200.", "LAK transmission in our DFT code (109 atoms): 543 s on one H100.", "r²SCAN relaxation of a bicrystal and its third vector, in our DFT code, 2 runs (54 to 55 atoms): 64 to 139 s each on 16 vCPUs (AMD EPYC)."]}